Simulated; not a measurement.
{"formula": "NbVZn4", "space_group": "F-43m", "property": "electric field gradients and quadrupole couplings", "method": {"name": "r²SCAN", "program": "dft", "known_error": "In our tests on 74 crystals, none a known magnet or with a U, 83 quadrupole couplings lay typically 10% from the measured ones, but small ones can be far off, and in four salts with nearly degenerate d orbitals Fe's Mössbauer splittings were mostly 1.6 to 3 times too large."}, "notes": ["The gradients are for atoms at rest. Vzz is the tensor's principal value of largest size. A coupling is the size of eQVzz/h, for the isotope's tabulated quadrupole moment Q (Stone, IAEA, INDC(NDS)-0833, 2021).", "The gradients are those of the magnetic state, whose order, uneven filling of the orbitals or slight distortion can give a site a gradient or an asymmetry that the structure's symmetry forbids. Where it makes a site's atoms differ, the largest is given. An NQR line leaves out the hyperfine field of that order, which would split it.", "The remaining notes are on the crystal's structure and ground state.", "r²SCAN can give a metal moments that are too large, or that the real one lacks, and can choose the wrong order."], "values": {"sites": {"Nb": {"Vzz_1e21_V_per_m2": 0.0}, "V": {"Vzz_1e21_V_per_m2": 0.0}, "Zn": {"Vzz_1e21_V_per_m2": 3.54, "asymmetry": 0.0, "Vzz_axis": "along ⟨111⟩", "isotope": "67Zn", "quadrupole_coupling_size_MHz": 10.4, "highest_NQR_line_MHz": 3.13}}}, "structure": {"cell": {"a": 6.994}, "sites": [["Nb", "4a", 0, 0, 0], ["V", "4c", 0.25, 0.25, 0.25], ["Zn", "16e", 0.6247, 0.6247, 0.6247]], "relaxed_in": "r²SCAN", "starting_structure": "a calculated one from the Alexandria database"}, "ground_state": {"method": "r²SCAN", "program": "dft", "energy_above_hull_meV_per_atom": 60, "magnetic_order": "ferrimagnetic"}, "notes_on_the_results": {"notes": ["Among the atoms of Zn, Vzz lies along 4 different directions."]}, "run_times": {"this_property": ["r²SCAN single point with electric field gradients (6 atoms, 17×17×17 k-mesh, spin-polarised): 34 s on 16 vCPUs (AMD EPYC).", "r²SCAN single point with electric field gradients (6 atoms, 13×13×13 k-mesh, spin-polarised): 75 s on 4 vCPUs (AMD EPYC).", "Together these used 14 vCPU-minutes."]}}